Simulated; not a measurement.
{"property": "capture of carriers at a defect's level", "host": "α-quartz SiO₂", "formula": "SiO2", "space_group": "P3_221", "defect": "B on a site of Si next to an interstitial H", "symbol": "B_Si–H_i", "level": "(-1/-2)", "method": "Every value is calculated by DFT, and not measured, in our plane-wave PAW DFT code. Each is under its method's name: the screened hybrid HSE06; DD-r²SCAN, which is r²SCAN with a share of 1/ε∞ = 0.417 of unscreened exact exchange; the middle-range hybrid HISS; or plain r²SCAN, whose gap is too narrow. The cell has 144 sites, on r²SCAN's lattice, with one mean-value k-point and smooth cutoffs centred on 510 eV (HSE06 and HISS) and 540 eV (DD-r²SCAN and r²SCAN). Each charge's start came from a search of many sites, shapes and spins in r²SCAN and HSE06, on an earlier build. HSE06 relaxed those starts. To find two states that a downhill path joins, one charge's structure is then given the other charge and relaxed. Each method relaxed both states at those spins, and followed each along the line through the minima, with closed shells kept unpolarised. Lower electronic states were searched for at both minima's structures, and not at the other points. The points take a looser SCF tolerance than the default, which moved a test's energy by under 0.2 meV. Where the carrier leaves its orbital on the defect, the difference of the two curves is extended as a straight line. Levels have Kumagai and Oba's correction (Phys. Rev. B 89, 195205), and count from that method's own band edges. The ions beyond the cell are added, as a second vibration that a point charge displaces, to the relaxation energies, Huang–Rhys factors, light, barriers and cross-sections. Cross-sections follow Alkauskas, Yan and Van de Walle (Phys. Rev. B 90, 075202), on each method's anharmonic curves. All take HSE06's electron–phonon coupling with the bands within 26 meV of the edge, uncorrected for the cell's charge, and a point charge's Sommerfeld factor at HSE06's harmonic mean mass. That analysis is by our own code. There is no spin–orbit coupling, dispersion term, vibrational entropy or narrowing of the gap by vibrations.", "lab_check": {"result": "This kind missed most of the marks that were set before it was compared with measurements. Only its levels passed. The figures are HSE06's, mostly for Si, Ge and GaN, and no gate oxide or silicon nitride was checked.", "levels": "Passed in HSE06 and DD-r²SCAN, and missed in the other two. 55 of 57 were found, and missed by 0.13 eV on average (10% of the gap), and by up to 0.67. DD-r²SCAN's missed by 0.13, HISS's by 0.18 and r²SCAN's by 0.28. Differences within a host missed by 0.14 eV, which is 90% of their mean size, though those over 0.2 eV had the right sign in 93% of pairs. The only three in oxides (Ga₂O₃ and ZnO) were all about 0.4 eV too shallow (34 to 71% of their depth). HSE06's gaps of GaN and AlN are 8% too narrow, and the other hybrids' 5 to 16% too wide. Oxides' gaps may be further off.", "relaxation_energies": "Missed. 20 were too large by 0.17 eV on average (53% of the measured mean), as an offset and not a factor, and the other hybrids' were larger still. In GaN about 0.07 eV of that comes from how the measured ones are defined. Changes within a host were good to 28%, and those over 0.1 eV had the right sign in 96% of pairs. Ten phonon energies were 37% too low, largely as they leave out the ions beyond the cell.", "light": "Missed. All 16 energies were too low, by 0.45 eV on average (17%; DD-r²SCAN's missed by 12% and HISS's by 11%) and by up to 1.3 in ZnO, though changes over 0.2 eV within a host all had the right sign. Ten widths in GaN were within 11% on average, but their order was unreliable.", "cross_sections": "Missed badly. 30 of 44 got a value. The 16 that release under three times their relaxation energy were off by a median factor of 10, and by up to 10⁵. The other 14 were off by a median factor of about 6,000, and by up to 10¹⁰ or more, nearly all too low, as were all 7 at attractive centres.", "barriers": "Missed. The cross-sections' own had a value for only 11, which missed by 0.02 eV on average, or as much as their size. Of the 16 classical barriers on the curves, 8 were under 0.1 eV, and the rest were 0.12 to 2.3 eV. So a high barrier or a small cross-section here doesn't show that the real capture is slow."}, "known_error": "A random sample, of 69 levels of 25 defects, was repeated in HSE06 in a cell about twice as large, at one k-point. In gaps over 2 eV the levels moved by 0.3% of the gap on average, the relaxation energies by 1.5% of their mean and the barriers by 5% of theirs. In narrower gaps those were 1.3%, 7% and 27%, the last mostly in a few cases. Cross-sections typically moved under twofold, but at worst by over 10⁵ (in Ge). By the later, fuller set of those repeats, about one in nine distances between the minima, and one in seven Huang–Rhys factors, moved by 10% or more. Searching 26 crossings in all coordinates changed their barriers by about 20% of their mean, and lowered 5 by over 0.1 eV. In a small cell, VASP's HSE06 repeated 172 sums of the two relaxation energies to 0.3% of their mean in the wider gaps, and to 0.5% in the narrower. In one more it ended in another electronic state, and was 55% higher. A barrier that rests on an extended curve is rough. Searching 61 defects again, with three times the random moves, found a lower state at 7 of their 183 stable charges (4%).", "definitions": "Q is the mass-weighted distance along the straight line from the higher charge's minimum (x = 0) to the lower's (x = 1). A charge's relaxation energy is its energy at the other's structure above its own minimum. Its phonon energy is from the cell's curvature along Q about that minimum, and its Huang–Rhys factor counts the phonons in its relaxation. A barrier on the curves is the least classical energy at which the two states meet, with the carrier at its band's edge. Tunnelling or a crossing off the line can make a real activation energy far lower, and a repulsive centre's field adds to it. Marcus's is (released − λ)²/4λ, for the mean relaxation energy λ, where the two are within twofold. A capture is inverted if it releases more than the final charge's relaxation energy. Light's energies are vertical ones, between the level and that band's edge. They're given where they lie in the gap and both charges keep the carrier on the defect, and don't show that it glows. A width is at half height, for a Gaussian. It takes one vibration along the line for all those in the cell, and so is narrower than they would give wherever soft and stiff ones both take part. A cross-section is for direct capture by many phonons alone, into one final structure, and is the coefficient over √(3kT/m), with the density-of-states mass. It leaves out capture through excited or hydrogen-like states, other vibrations, Auger capture and light, so a real one can be far larger. The carrier is taken to be in its band, though many oxides trap holes by themselves. A host's atom between the sites, with an empty site beside it, has sometimes just swung aside by about 1 Å, with its bonds whole. A small v is a vacancy.", "notes_with_values_in_HSE06_unless_they_name_another_method": ["Some of these results are doubtful; see the notes after them."], "band_gap_eV": {"HSE06": 7.82, "DD-r²SCAN": 10.58, "HISS": 8.97, "r²SCAN": 6.61}, "level_above_valence_band_eV": {"HSE06": 5.5, "DD-r²SCAN": 7.41, "HISS": 6.33, "r²SCAN": 4.69}, "distance_between_the_minima_u½Å": {"HSE06": 4.27, "DD-r²SCAN": 4.6, "HISS": 4.54, "r²SCAN": 4.2}, "longest_move_of_an_atom_Å": {"HSE06": 0.63, "DD-r²SCAN": 0.61, "HISS": 0.61, "r²SCAN": 0.63}, "part_of_each_relaxation_energy_from_ions_beyond_the_cell_eV": 0.33, "states": [{"charge": -1, "net_spin_μB": 1, "structure_in_HSE06": "One B lies on a 4-fold site of Si, with 4 O at 1.46 to 1.48 Å. One H lies between the sites, with 7 O at 2.22 to 2.59 Å and 2 Si at 2.38 to 2.47 Å. Those two atoms are 2.70 Å apart.", "relaxation_energy_eV": {"HSE06": 2.59, "DD-r²SCAN": 2.93, "HISS": 2.9, "r²SCAN": 2.41}, "phonon_energy_meV": {"HSE06": 34, "DD-r²SCAN": 33, "HISS": 33, "r²SCAN": 34}, "Huang_Rhys_factor": {"HSE06": 70.0, "DD-r²SCAN": 81.0, "HISS": 80.0, "r²SCAN": 64.0}}, {"charge": -2, "net_spin_μB": 0, "structure_in_HSE06": "One B lies on a 4-fold site of Si, with 4 O at 1.45 to 1.48 Å. One H lies between the sites, with 1 Si at 1.51 Å. Those two atoms are 3.15 Å apart.", "relaxation_energy_eV": {"HSE06": 2.83, "DD-r²SCAN": 2.91, "HISS": 2.94, "r²SCAN": 2.71}, "phonon_energy_meV": {"HSE06": 65, "DD-r²SCAN": 61, "HISS": 62, "r²SCAN": 67}, "Huang_Rhys_factor": {"HSE06": 41.0, "DD-r²SCAN": 45.0, "HISS": 45.0, "r²SCAN": 38.0}}], "electron_capture": {"reaction": "B_Si–H_i(-1) + e⁻ → B_Si–H_i(-2)", "centre": "repulsive", "energy_released_eV": {"HSE06": 2.32, "DD-r²SCAN": 3.17, "HISS": 2.65, "r²SCAN": 1.92}, "barrier_on_the_curves_eV": {"HSE06": 0.06, "DD-r²SCAN": 0.02, "HISS": 0.02}, "Marcus's_barrier_eV": {"HSE06": 0.01, "DD-r²SCAN": 0.01, "HISS": 0.01, "r²SCAN": 0.04}, "emitted_light_eV": {"DD-r²SCAN": 0.26}, "absorbed_light_that_frees_the_carrier_eV": {"HSE06": 4.91, "DD-r²SCAN": 6.1, "HISS": 5.55, "r²SCAN": 4.33}, "doubts_on_the_cross_section": "With the coupling at B_Si–H_i(-1) instead, HSE06 gives 1.6e-19 cm². A point charge overstates the repulsion of so heavy or weakly screened a carrier.", "direct_multiphonon_cross_section_at_300_K_cm²": {"HSE06": 1.7e-18, "DD-r²SCAN": 6.5e-18, "HISS": 6.2e-18, "r²SCAN": 9.2e-20}, "its_range_among_the_hybrids_in_decades": 0.6, "in_HSE06": {"coupling_eV_per_u½Å": 0.098, "coupling_taken_at": "B_Si–H_i(-2)", "Sommerfeld_factor_at_300_K": 3.5e-05, "coefficient_at_300_K_cm³_per_s": 2.9e-11, "cross_section_cm²": {"150 K": 6e-20, "450 K": 8.6e-18}, "its_activation_energy_near_300_K_eV": 0.11}}, "hole_capture": {"reaction": "B_Si–H_i(-2) + h⁺ → B_Si–H_i(-1)", "centre": "attractive", "energy_released_eV": {"HSE06": 5.5, "DD-r²SCAN": 7.41, "HISS": 6.33, "r²SCAN": 4.69}, "barrier_rests_on_an_extended_curve_in": "DD-r²SCAN and r²SCAN", "barrier_on_the_curves_eV": {"HSE06": "not found, as too few points count", "DD-r²SCAN": "over 2.5", "HISS": "not found, as too few points count", "r²SCAN": "1.3 to 2.3, by where the extension begins"}, "Marcus's_barrier_eV": {"HSE06": 0.72, "DD-r²SCAN": 1.73, "HISS": 0.99, "r²SCAN": 0.44}, "emitted_light_eV": {"HSE06": 2.91, "DD-r²SCAN": 4.48, "HISS": 3.42, "r²SCAN": 2.28}, "its_width_at_0_K_eV": {"HSE06": 0.73, "DD-r²SCAN": 0.78, "HISS": 0.77, "r²SCAN": 0.67}, "absorbed_light_that_frees_the_carrier_eV": {"DD-r²SCAN": 10.32}, "doubts_on_the_cross_section": "An attractive centre often captures much faster through its hydrogen-like states.", "direct_multiphonon_cross_section_at_300_K_cm²": {"DD-r²SCAN": "under 1e-24"}, "in_HSE06": {"coupling_eV_per_u½Å": 0.0058, "coupling_taken_at": "B_Si–H_i(-1)", "Sommerfeld_factor_at_300_K": 130.0}}, "agreement_between_methods": {"the_level_lies": {"in the gap's upper half": "HSE06, DD-r²SCAN, HISS and r²SCAN"}, "the_electron's_capture_is": {"not inverted": "HSE06, HISS and r²SCAN", "inverted": "DD-r²SCAN"}, "the_hole's_capture_is": {"inverted": "HSE06, DD-r²SCAN, HISS and r²SCAN"}, "range_of_λ_among_the_hybrids_as_percent_of_its_mean": 8}, "atoms_in_HSE06": {"orbital_that_takes_the_carrier": "By Löwdin's projections at x = 0.5 and one k-point, which can make like atoms differ, it has 64% on H1 (mostly s), 9% on Si1 (mostly p) and 5% on O6 (mostly p), and 1% on the half of the atoms that is furthest from the defect.", "bonds_and_near_distances_that_change_most_Å_from_-1_to_-2": ["Si1–H1 2.475 → 1.510", "Si1–O8 1.620 → 1.774", "Si1–O6 1.618 → 1.702", "Si1–O7 1.601 → 1.668", "Si1–O5 1.608 → 1.656", "Si2–O5 1.598 → 1.556"], "columns": "atom | place at x = 0, in Å from the defect's middle | move to x = 1, in Å | moments at x = 0 and 1, in μB | Bader charges likewise", "nearest_atoms": ["B1 | 0.27 -0.01 1.32 | 0.05 0.02 0.01 | 0.01 0.00 | 2.47 2.47", "H1 | -0.27 0.01 -1.32 | -0.04 0.48 -0.40 | 0.61 0.00 | 0.01 -0.72", "O1 | -0.61 1.03 1.84 | 0.04 0.00 0.03 | 0.00 0.00 | -1.65 -1.65", "O2 | 1.09 -0.55 2.41 | 0.03 -0.01 0.04 | 0.00 0.00 | -1.65 -1.65", "O3 | -0.57 -1.07 0.75 | 0.05 0.03 0.00 | 0.04 0.00 | -1.65 -1.65", "O4 | 1.16 0.54 0.28 | 0.07 0.02 0.05 | 0.05 0.00 | -1.64 -1.65", "O5 | -1.88 1.76 -1.25 | -0.11 0.06 0.03 | 0.03 0.00 | -1.68 -1.68", "Si1 | -0.77 2.22 -2.32 | 0.11 -0.34 0.11 | 0.04 0.00 | 3.35 3.27", "O6 | -0.67 1.14 -3.52 | 0.08 0.14 -0.29 | 0.03 0.00 | -1.68 -1.68", "O7 | 0.63 2.43 -1.58 | 0.05 0.13 0.07 | 0.02 0.00 | -1.68 -1.68", "Si2 | -3.29 2.00 -0.54 | -0.07 0.06 0.01 | 0.00 0.00 | 3.35 3.35", "O8 | -1.23 3.62 -3.00 | 0.06 -0.18 0.11 | 0.00 0.00 | -1.68 -1.66"]}, "curves_in_HSE06": {"columns": "x | Q in u½Å | the cell's energy in eV above its own minimum, of B_Si–H_i(-1) | of B_Si–H_i(-2). Brackets mark a point that the curve leaves out, as one charge's electrons are changing their state there or before it, and a dash one that wasn't obtained.", "points": ["-0.92 | -3.92 | 2.612 | 6.059", "-0.69 | -2.95 | 1.415 | 4.757", "-0.47 | -2.01 | 0.621 | 3.810", "-0.25 | -1.06 | 0.163 | 3.112", "0.00 | 0.00 | 0.000 | 2.494", "0.17 | 0.71 | 0.065 | 2.087", "0.33 | 1.42 | 0.247 | 1.637", "0.50 | 2.14 | 0.535 | 1.137", "0.67 | 2.85 | 0.933 | 0.626", "0.83 | 3.56 | 1.480 | 0.194", "1.00 | 4.27 | 2.255 | 0.000", "1.15 | 4.91 | 3.252 | 0.240", "1.23 | 5.26 | (3.924) | 0.634", "1.32 | 5.66 | – | 1.446", "1.41 | 6.04 | – | 2.658"]}, "host_crystal": {"primitive_cell_Å": ["4.9192 0.0000 0.0000", "-2.4596 4.2602 0.0000", "0.0000 0.0000 5.4160"], "supercell_matrix": [[-2, 1, 0], [-2, -3, 0], [2, 1, 2]], "nearest_image_Å": 13, "means_over_directions_in_r²SCAN": {"optical_permittivity": 2.4, "static_permittivity": 4.5, "mean_longitudinal_optical_phonon_meV": 124}, "masses_of_one_band_and_valley_in_HSE06": {"electron": {"density_of_states": 0.49, "harmonic_mean": 0.49}, "hole": {"density_of_states": 4.2, "harmonic_mean": 3.0}}}, "notes_on_the_results": {"notes_with_values_in_HSE06_unless_they_name_another_method": ["B_Si–H_i(-1) is never the lowest charge (a negative U), by at least 0.93 eV: 0 and -2 are equal at 6.87 eV from the valence band's edge.", "In B_Si–H_i(-2) the parts have moved apart.", "In the search for starts this pair at -2 lay above its separated parts at every Fermi level, so there it isn't bound, and would last only while they can't move.", "When the search's B_Si–H_i(-2), which is 0.44 eV above the lowest, was given a hole, it relaxed to a state 0.40 eV above the lowest B_Si–H_i(-1).", "In HSE06, DD-r²SCAN, HISS and r²SCAN an atom moves by over 0.6 Å, so one straight vibration describes the change only roughly.", "In r²SCAN the range of the hole's barrier includes an extension from a point at which two orbitals seem to mix, which tends to be too high.", "A level that involves a strongly relaxed state can depend on the cell. "]}, "run_times": ["HSE06 relaxation and search for lower electronic states in our DFT code, 4 runs (145 atoms): 18 to 27 s each on one H100.", "HSE06 in our DFT code: both charges' relaxations, the points of both curves, and the searches for lower electronic states (145 atoms): 123 s on one H100.", "HSE06 relaxation of the perfect supercell, and band edges in the primitive cell, in our DFT code (144 atoms): 15 s on one H200.", "HSE06 electron–phonon couplings with the band edges in our DFT code (145 atoms): 111 s on one H100.", "DD-r²SCAN in our DFT code: both charges' relaxations, the points of both curves, and the searches for lower electronic states (145 atoms): 195 s on one H100.", "DD-r²SCAN relaxation of the perfect supercell, and band edges in the primitive cell, in our DFT code (144 atoms): 14 s on one H200.", "HISS in our DFT code: both charges' relaxations, the points of both curves, and the searches for lower electronic states (145 atoms): 187 s on one H100.", "HISS relaxation of the perfect supercell, and band edges in the primitive cell, in our DFT code (144 atoms): 24 s on one H200.", "r²SCAN in our DFT code: both charges' relaxations, the points of both curves, and the searches for lower electronic states (145 atoms): 826 s on 32 vCPUs (AMD EPYC 9755).", "r²SCAN relaxation of the perfect supercell, and band edges in the primitive cell, in our DFT code (144 atoms): 10 s on 32 vCPUs (AMD EPYC)."]}